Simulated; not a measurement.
{"formula": "Zr2Mo4Zn3C3", "space_group": "C2/c", "property": "relaxed structure and formation energy", "method": {"name": "r²SCAN", "program": "dft", "known_error": "On alloys and other crystals with few anions or none in our tests, it missed measured formation enthalpies by 0.05 eV per atom and volumes by 1.5% on average. Its competing phases and elements may have used any of our builds. Put on one zero, their energies agreed within 0.13 meV per atom in nine of ten, but about one magnetic run in fifty ended in another state."}, "notes": ["A learned potential took the relaxation's first steps, and DFT finished it. No distortion of lower symmetry was looked for, except any that an order of spins or orbitals brings, so the crystal may be unstable against one.", "The hull is built from a list of measured and predicted phases of these elements, in the same method. Most of those were relaxed by a learned potential and then loosely by DFT, which in a few left the potential's cell as it was.", "In our tests the cohesive energies of 22 transition metals missed by 0.4 eV per atom on average, and a compound carries its elements' errors in proportion.", "The states at the Fermi level are averaged over about 0.1 eV.", "A label such as Mo1 counts that element's sites, in the structure's order.", "Our list of phases has no other structure of this formula, so none was compared."], "structure": {"cell": {"a": 9.27, "b": 5.364, "c": 13.849, "beta": 103.44}, "sites": [["Zr", "8f", 0.0426, 0.0819, 0.8878], ["Mo", "8f", 0.1105, 0.4091, 0.0794], ["Mo", "8f", 0.2265, 0.4204, 0.4206], ["Zn", "4e", 0, 0.4275, 0.25], ["Zn", "8f", 0.2447, 0.1584, 0.2512], ["C", "4c", 0.25, 0.25, 0], ["C", "8f", 0.0831, 0.2486, 0.5]], "relaxed_in": "r²SCAN", "before_relaxation": {"source": "a calculated one from the Open Quantum Materials Database", "space_group": "C2/c", "cell": {"a": 9.331, "b": 5.396, "c": 13.923, "beta": 103.47}, "sites": [["Zr", "8f", 0.0432, 0.0822, 0.8892], ["Mo", "8f", 0.1106, 0.4095, 0.0795], ["Mo", "8f", 0.2261, 0.4199, 0.4206], ["Zn", "4e", 0, 0.4293, 0.25], ["Zn", "8f", 0.243, 0.1559, 0.2513], ["C", "4c", 0.25, 0.25, 0], ["C", "8f", 0.0831, 0.2485, 0.5]]}}, "values": {"formation_energy_eV_per_atom": -0.369, "energy_above_hull_meV_per_atom": 24, "cohesive_energy_eV_per_atom": 5.47, "band_gap_eV": 0.0, "states_at_fermi_level_per_eV_per_atom": 0.47, "unenhanced_sommerfeld_coefficient_mJ_per_K2_per_mol_of_atoms": 1.11, "density_g_per_cm3": 7.92, "volume_Å3_per_atom": 13.95, "magnetic_order": "none", "dimensions_of_bonding": 3, "is_polar": false, "nearest_neighbours_Å": {"Mo–C": 2.06, "Zr–C": 2.33, "Zn–Zn": 2.67}, "neighbours": {"Zr": "3 C (2 at 2.33 and 1 at 2.35 Å), 8 Mo at 3.07 to 3.16 Å, 6 Zn at 3.17 to 3.36 Å and 2 Zr at 3.49 and 3.71 Å", "Mo1 and Mo2": "3 C at 2.06 to 2.13 Å, 3 Zn at 2.76 to 2.79 Å, 5 Mo at 2.81 to 3.13 Å and 4 Zr at 3.07 to 3.16 Å", "Zn1 and Zn2": "4 Zn at 2.67 to 2.69 Å, 4 Mo at 2.76 to 2.79 Å and 4 Zr at 3.17 to 3.36 Å", "C1": "4 Mo at 2.07 Å and 2 Zr at 2.35 Å [CMo₄Zr₂ octahedron, angles 86 to 94°]", "C2": "4 Mo (2 at 2.06, 1 at 2.12 and 1 at 2.13 Å) and 2 Zr at 2.33 Å [CMo₄Zr₂ octahedron, angles 83 to 97°]"}, "lowest_mixture_of_other_formulas": [{"formula": "ZrC", "space_group": "Fm-3m", "share_of_atoms": 0.333, "formation_energy_eV_per_atom": -1.003, "structure_is_from": "the Materials Project"}, {"formula": "MoZn3", "space_group": "Pm-3m", "share_of_atoms": 0.333, "formation_energy_eV_per_atom": -0.078, "structure_is_from": "OQMD"}, {"formula": "Mo2C", "space_group": "Pbcn", "share_of_atoms": 0.25, "formation_energy_eV_per_atom": -0.132, "structure_is_from": "the Materials Project"}, {"formula": "Mo", "share_of_atoms": 0.083}], "energy_above_that_mixture_meV_per_atom": 24}, "notes_on_the_results": {"notes": ["Through its 3 C, Zr shares edges with 1 Zr and 2 Mo, and corners with 1 Zr (Zr–C–Zr 180°) and 8 Mo. Through its 3 C, each Mo shares edges with 1 Zr and 2 Mo, and corners with 4 Zr and 5 Mo (Mo–C–Mo 94 to 180°). That count leaves out Zn.", "The formation energy is relative to ω-Zr (lower in r²SCAN than its usual form), bcc Mo, hcp Zn and graphite.", "No lower state came from starting with parallel or opposed spins."]}, "run_times": {"relaxation_and_ground_state": ["The learned potential PET-MAD, first guess at the structure, which DFT may not use (24 atoms): 13 s on 4 vCPUs (AMD EPYC).", "r²SCAN single point, 13 runs: from 9 s (24 atoms, 36 k-points, spin-polarised) to 42 s (24 atoms, 96 k-points, spin-polarised, light settings) on 16 vCPUs, summing to 4.7 min.", "r²SCAN relaxation (24 atoms, 120 k-points, 6 steps): 25 s on 16 vCPUs (AMD EPYC).", "r²SCAN single point with band energies (24 atoms, 144 k-points, bands at 164 k-points): 49 s on 16 vCPUs (AMD EPYC).", "Together these used 96 vCPU-minutes."]}}